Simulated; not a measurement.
{"formula": "Eu3VO6", "space_group": "Cmc2_1", "property": "Bader charges", "method": {"name": "r²SCAN, with Bader's analysis of the density", "program": "our DFT code", "known_error": "In our tests on over 100 crystals, our DFT code's and VASP's mean charges of an element differed by 0.01 e in the median, and by about 0.3 e at most, in perchlorates, where our DFT code's match a calculation with all the electrons."}, "notes": ["Sites are numbered by element in the order of the structure's list, and are given only where an element's atoms differ by 0.05 e or more.", "A Bader charge is not an oxidation state: in a salt it's usually smaller, and in an alloy it also counts how the atoms share the space.", "Our own script averages the atoms' charges, and gives any maximum of the density on a bond between two like atoms of a non-metal or metalloid to those atoms.", "Electrons between the atoms, as in an electride, count as an atom's unless the density has a maximum there.", "The remaining notes are on the crystal's structure and ground state.", "r²SCAN can make the volume of a compound of divalent Eu 5% too small. It also binds trivalent Eu too weakly, by about 0.6 eV for each Eu atom beyond its usual error, in our test against measurement.", "r²SCAN can choose the wrong magnetic order in a metal."], "caution": "The crystal's structure or ground state is in some doubt; see the notes after the results.", "structure": {"cell": {"a": 9.215, "b": 11.691, "c": 5.65}, "sites": [["Eu", "4a", 0, 0.0985, 0], ["Eu", "8b", 0.1976, 0.3994, 0.0296], ["V", "4a", 0, 0.3073, 0.5724], ["O", "4a", 0, 0.2922, 0.2646], ["O", "4a", 0, 0.4494, 0.6687], ["O", "8b", 0.1472, 0.245, 0.7129], ["O", "8b", 0.1595, 0.011, 0.2667]], "relaxed_in": "r²SCAN", "starting_structure": "a guess, made by putting other elements into another crystal's structure, and relaxing or resizing it with learned potentials"}, "values": {"mean_charges_e": {"Eu": 1.81, "V": 2.16, "O": -1.27}, "charges_of_unlike_sites_e": {"Eu1": 1.85, "Eu2": 1.79, "O1": -1.23, "O2": -1.21, "O3": -1.2, "O4": -1.38}, "mean_basin_volumes_Å3": {"Eu": 17.2, "V": 8.0, "O": 15.5}}, "ground_state": {"method": "r²SCAN", "program": "our DFT code", "energy_above_hull_meV_per_atom": 0, "magnetic_order": "ferromagnetic"}, "notes_on_the_results": {"notes": ["The remaining notes are on the crystal's structure and ground state.", "Its Eu has a moment of about 6 μB, which marks it as trivalent, or nearly so. The real trivalent ion has no moment in its ground state, since its orbital moment, which is left out here, cancels its spin. r²SCAN also puts its one empty majority-spin 4f level at or just above the Fermi level, which closes any real gap or makes it far too narrow.", "r²SCAN puts europium's filled 4f states too high, which often closes a gap, and then makes its magnetic order unreliable. In that functional the crystal's electrons nearly fill whole bands, so the real one may well be a semiconductor."]}, "run_times": {"this_property": ["Our DFT code, r²SCAN single point with Bader charges (20 atoms, 288 k-points, spin-polarised): 5.5 min on 16 vCPUs (Intel Xeon)."]}}